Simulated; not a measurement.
{"material": "amorphous Zr₆₆Al₃₄ oxide", "nominal_atomic_percent": {"Al": 12.01, "O": 64.66, "Zr": 23.32}, "how_its_cells_were_made": "The learned potential PET-MAD-S 1.6 cooled 6 melts of about 100 atoms (starting temperature 3500 to 3900 K) at 77 to 87 K/ps, with its pressure corrected to DFT's, to 45% of their starting temperature, and then to 300 K in a few ps. VASP, in r²SCAN+rVV10 without spin, then relaxed each glass's atoms and volume at 0 K. Springs kept the hot anions from pairing. So fast a quench leaves more disorder than a real glass has, and the composition may really crystallise or unmix.", "cell": "Number 4 of 6. One cell's values scatter about the glass's.", "atoms_in_the_cell": {"Al": 12, "O": 64, "Zr": 23}, "structure": {"method": "A learned potential's quench, last relaxed in r²SCAN+rVV10 by our DFT code.", "cubic_cell_side_angstrom": 10.476, "positions_angstrom": {"Al": [[4.07, 6.06, 7.23], [2.03, 3.99, 2.98], [0.79, 5.42, 5.45], [4.14, 0.18, 3.65], [5.83, 7.81, 2.59], [1.44, 3.79, 7.57], [8.72, 3.6, 5.57], [4.29, 3.98, 8.99], [6.77, 5.27, 7.1], [1.68, 3.49, 0.3], [6.98, 9.65, 5.19], [5.35, 6.81, 9.86]], "O": [[2.69, 2.72, 1.68], [3.09, 2.78, 9.76], [5.66, 6.51, 7.88], [6.73, 5.87, 10.43], [7.78, 2.41, 1.71], [3.23, 9.01, 5.49], [7.05, 9.03, 1.71], [5.56, 2.98, 5.0], [5.88, 8.91, 6.51], [1.58, 10.13, 0.38], [1.85, 7.58, 0.31], [7.8, 3.64, 4.06], [5.48, 4.05, 7.54], [2.94, 9.96, 7.97], [2.95, 7.24, 7.83], [9.56, 5.1, 5.19], [7.89, 0.32, 4.03], [3.93, 5.63, 9.7], [10.19, 6.38, 10.1], [0.44, 5.29, 7.33], [9.82, 8.23, 1.34], [8.74, 1.9, 8.56], [2.68, 0.15, 2.66], [7.93, 3.86, 7.16], [3.16, 1.23, 5.18], [4.43, 8.94, 3.09], [1.54, 4.88, 1.37], [1.41, 5.54, 3.73], [9.59, 2.09, 5.9], [4.6, 1.69, 7.51], [1.4, 7.1, 5.64], [3.52, 3.84, 3.93], [5.95, 8.52, 9.24], [8.58, 9.28, 8.95], [8.66, 3.89, 10.23], [6.75, 5.71, 5.38], [5.5, 0.23, 4.8], [4.15, 0.26, 0.19], [4.03, 5.79, 5.53], [8.17, 6.33, 7.76], [9.74, 7.63, 3.71], [1.88, 7.96, 2.76], [5.59, 3.19, 9.94], [8.4, 9.15, 6.29], [1.57, 3.7, 5.73], [7.14, 8.23, 4.03], [6.73, 6.11, 2.68], [9.52, 0.19, 1.21], [0.23, 0.2, 8.85], [0.49, 10.28, 6.24], [1.04, 4.26, 9.31], [4.41, 6.5, 3.08], [7.11, 0.81, 6.89], [4.82, 7.89, 0.83], [3.12, 4.45, 7.62], [0.63, 7.97, 8.42], [0.47, 2.2, 0.36], [1.61, 2.03, 7.53], [0.91, 2.6, 3.41], [5.24, 1.08, 2.45], [6.88, 0.99, 9.97], [5.64, 3.73, 2.19], [0.08, 0.15, 3.64], [9.14, 5.46, 2.25]], "Zr": [[8.95, 9.36, 2.89], [3.04, 8.94, 1.38], [8.3, 6.29, 4.03], [9.22, 0.34, 7.31], [6.03, 9.84, 0.22], [3.79, 3.11, 5.89], [1.62, 8.68, 6.83], [0.95, 1.0, 2.04], [7.42, 4.61, 1.3], [4.48, 10.36, 6.59], [9.41, 5.13, 8.84], [4.55, 2.3, 0.98], [0.41, 6.57, 1.98], [5.35, 4.93, 3.93], [1.8, 6.35, 9.25], [6.67, 2.28, 8.13], [10.35, 8.96, 10.03], [3.03, 7.33, 4.27], [7.32, 8.17, 7.76], [0.93, 1.54, 5.19], [2.16, 0.88, 9.14], [8.85, 1.8, 0.11], [6.79, 1.95, 3.56]]}}, "density": {"method": "The volume that VASP's r²SCAN+rVV10 gave after the learned potential's quench.", "known_error": "It was 4% from the measured density (root mean square) in 45 oxide glasses and dense films.", "g_per_cm3": 4.98}, "thermal_conductivity": {"method": "Calculated by the harmonic theory of Allen and Feldman, in r²SCAN+rVV10 without spin, by our plane-wave PAW DFT code. That relaxed the cell's atoms again at its volume, to 0.003 eV/Å, and found its force constants by perturbation theory, at 500 eV and Γ. They were interpolated to 4×4×4 wavevectors, with the long-ranged forces of the Born charges. A mode's diffusivity sums its couplings to the others by the heat flux, and we gave that sum's delta function a Gaussian's standard deviation of 1.3 meV, which is four spacings of the lower half of the modes. The modes have Bose–Einstein statistics, and the structure is frozen at every temperature. Anharmonicity, the long free paths of sound waves, any electrons' heat and a film's interfaces are left out.", "known_error": "It usually reads low, and it failed its check on films. For about 55 bulk oxide glasses at room temperature, it gave a median 0.8 of the measured value, and 0.65 to 1.1 for eight in ten. About a quarter of those were measured as diffusivities, which we multiplied by our own heat capacities. For 19 oxide and nitride films the median was 0.8 too, but that range was 0.5 to 1.6, and it predicted the changes between one laboratory's films no better than assuming none. In–Zn and In–Ga–Zn oxides read 0.45 to 0.75, and no oxide of Hf or Zr could be checked. Other temperatures are nearly unchecked, and the cold values can be much lower still, as Si₃N₄'s was at 100 K.", "cautions": ["Some of these results are doubtful; see the notes after them."], "at_300_k_w_per_m_k": 1.11, "along_x_y_and_z_at_300_k_w_per_m_k": [1.08, 1.09, 1.16], "by_temperature_w_per_m_k": {"100 K": 0.492, "150 K": 0.724, "200 K": 0.897, "250 K": 1.02, "300 K": 1.11, "400 K": 1.22, "500 K": 1.29, "600 K": 1.33}, "notes_on_the_results": {"cautions": ["In this cell, some interpolated modes away from Γ are imaginary, and are left out."]}}, "dielectric_response": {"method": "Perturbation theory in r²SCAN+rVV10 by our DFT code, on a shifted 2×2×2 mesh, with the ions' part from the harmonic modes at Γ. One soft mode can dominate that part in a cell.", "known_error": "These weren't themselves checked against measurements. In 356 oxide cells both constants were a median 2% above those of a method in VASP, whose static constant erred by about 25% against measured oxides. That one was 1.6 to 1.8 times too high for five of nine films with much La or Zr, and only 0.4 to 0.6 of the four highest measured constants, those of Nb₂O₅, SrTa₂O₆, LaLuO₃ and a bismuth borate.", "electronic_dielectric_constant": 4.22, "static_dielectric_constant": 18.6, "mean_born_charges_e": {"Al": 3.09, "O": -2.36, "Zr": 4.96}}, "run_times": ["r²SCAN+rVV10 relaxation, perturbation theory with a field and Allen–Feldman sums in our DFT code (99 atoms): 642 s on 16 vCPUs (AMD EPYC)."]}